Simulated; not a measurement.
{"formula": "GeO2", "space_group": "P3_121", "property": "point defect", "of": {"defect": "F on O's site"}, "method": {"name": "r²SCAN supercell at one k-point, searched from several starting structures in PBEsol, corrected for its size, and set against HSE06's band edges, with the energies of the states that are stable or nearly so from a larger supercell of 162 atoms", "program": "VASP 6.6.1, with our DFT code for the band edges and the permittivity, and pydefect 0.10.1 for the correction", "known_error": "Twenty donors' levels were 0.15 eV from measured ones on average, but the seven deeper than 0.1 eV were 0.4 off and the worst 1.4; formation energies were 0.5 eV off for Schottky and Frenkel pairs, nearly all in halides, and a like calculation of neutral oxygen vacancies was 0.8 eV off; those tests had no larger supercell."}, "notes": ["Charges from +1 to −1 were calculated, in a supercell of 72 atoms whose images lie 10.0 Å apart. There, at one mean-value k-point, away from Γ, VASP relaxed ten defect structures with PBEsol, and then, with r²SCAN, the best at each charge that the defect held. A relaxation stops, often at its first step in the second functional, once it is predicted to gain under 4 meV more in the first or 8 meV in the second, and that gain is counted. One that runs out of steps may have up to 50 meV left. The size correction (after Kumagai and Oba) uses a static permittivity of 5.9 to 6.0 by axis.", "The remaining notes are on the crystal's structure and ground state.", "A real form can lie above another if it is made at high pressure or temperature. DFT can also misrank two forms, as r²SCAN puts rutile above anatase, and hcp Co above bcc.", "The gap in r²SCAN is typically 20 to 30% too narrow, by our tests."], "caution": "Some of these results are doubtful; see the notes after them.", "values": {"host_band_gap_eV": 5.46, "stable_charges": [1, -1], "transition_levels": [{"charges": "+1/-1", "above_valence_band_eV": 4.07, "below_conduction_band_eV": 1.39}], "formation_energy_with_fermi_level_at_valence_band_top_eV": {"+1": -2.58, "0": 1.92, "-1": 5.56}, "formation_energy_with_fermi_level_in_mid_gap_eV": 0.15, "growth_for_these_energies": {"favours_the_defect": "most", "chemical_potentials_from_elements_at_0_K_eV": {"F": -3.28, "O": -2.64}, "in_equilibrium_with": ["elemental Ge", "solid Ge₅F₁₂ from the Materials Project"]}, "capture_of_a_carrier": {"charge_before": -1, "captures": "hole", "zero_phonon_line_eV": 3.64, "relaxation_energy_eV": 2.17, "mean_phonon_energy_meV": 30, "huang_rhys_factor": 72.0, "classical_barrier_to_nonradiative_capture_eV": 0.25, "emission_peak_if_radiative_eV": 1.48, "emission_width_at_300_K_eV": 0.83}}, "structure": {"cell": {"a": 4.988, "c": 5.676}, "sites": [["Ge", "3a", 0.4511, 0, "1/3"], ["O", "6c", 0.093, 0.6969, 0.4233]], "relaxed_in": "r²SCAN", "starting_structure": "a measured one from the Crystallography Open Database"}, "ground_state": {"method": "r²SCAN", "program": "our DFT code", "energy_above_hull_meV_per_atom": 58, "magnetic_order": "none"}, "notes_on_the_results": {"notes": ["Aligned by the mean electrostatic potential, HSE06's valence-band top lies 0.86 eV below r²SCAN's, and its conduction-band bottom 0.37 eV above r²SCAN's, whose gap is 4.23 eV with the supercell's settings. Unless it is said below, a deep level stays put while those edges move, so its depth changes by that edge's shift.", "With r²SCAN, VASP also relaxed the states that are stable or nearly so in a larger supercell, of 162 atoms whose images lie 14.3 Å apart, and corrected them likewise. That changed their energies by +0.01 eV at +1, +0.01 eV at 0 and 0.00 eV at −1. The results include those changes, while the structures, the relaxation that follows a capture and any other state's energy are the first cell's. Counting from the valence-band top, the first cell alone gave (+1/−1) at 4.07 eV.", "The level (+1/−1) takes more than one electron at once (negative U), and there the charge 0 lies 0.43 eV higher.", "At a charge of +1, it has 2 Ge at 1.89 to 1.93 Å, where O had 2 Ge at 1.75 Å. At a charge of −1, it has 2 Ge at 2.07 to 2.15 Å and 1 O at 2.42 Å, where O had 2 Ge at 1.75 Å, and lies 1.3 Å off the site.", "At a charge of −1 the defect can capture a hole from the valence-band top, which frees 3.64 eV. The atoms then move, by 10.6 amu^½ Å in mass-weighted distance, and give 2.17 eV to phonons, so the emission peaks at 1.48 eV. Of that relaxation, 0.28 eV is the correction for the cell's size, mostly for the ions' polarisation beyond it. The motion and its forces are only those within the cell. By the forces that set off that motion, the phonons' mean energy is 30 meV, and so the Huang–Rhys factor is 72. That makes the band 0.60 eV wide at half its height in the cold, and 0.83 eV at 300 K. The two states' parabolas cross 0.25 eV up, which is the classical barrier to capture without light. Any error in HSE06's gap passes into these energies. This capture is at the level (0/−1), 3.64 eV above the valence-band top and 1.82 eV below the conduction-band bottom. That isn't among the levels above, since the state at a charge of 0 misses being stable by 0.43 eV where it comes nearest. In that state, with one unpaired electron and 44% of the atoms' spin on one Ge, it has 1 Ge at 1.77 Å, where O had 2 Ge at 1.75 Å, and lies 0.5 Å off the site. Stiff modes rule the phonons' mean energy, so the Huang–Rhys factor is a lower bound. The hole is taken from its band's edge, though by this method it first traps itself in this crystal, by 0.81 eV, which would lower the zero-phonon line by as much. In our tests in GaN, this method's emission peaks were 0.15 to 0.9 eV too low.", "F₂ and O₂ are taken as no richer than at 1000 K and 1 bar, and all else is at 0 K. With the Fermi level less than 2.58 eV above the valence-band top its energy is below zero, so it would form until it had pushed the Fermi level back.", "Only the nearest neighbours are listed, so longer bonds may be left out. HSE06 often makes so wide a gap too narrow, by a few tenths of an eV or, in the widest, by over 2 eV, so levels may lie further from one edge or both than is given, and one just inside the true gap may be missed. The edges' error also passes into the formation energies of charged states, and of those with a shallow or localised carrier.", "The remaining notes are on the crystal's structure and ground state.", "The crystal lies 58 meV per atom above another structure of this formula, one from the Materials Project in space group P4_2/mnm."]}, "run_times": {"this_property": ["Our DFT code, r²SCAN single point (9 atoms, 100 k-points): 4 s on 4 vCPUs (AMD EPYC).", "Our DFT code, HSE06 single point with band energies (9 atoms, 4×4×4 k-mesh, bands at 3 k-points): 20 s on 16 vCPUs (AMD EPYC).", "Our DFT code, r²SCAN single point with band energies (9 atoms, 144 k-points, bands at 4 k-points): 5 s on 4 vCPUs (AMD EPYC).", "Our DFT code, r²SCAN DFPT Γ-point phonons, permittivity and Born charges with their ground state (9 atoms, 100 k-points, 100-point k-mesh for the density and further k-points of its own for the field's response): 9 s on 16 vCPUs (AMD EPYC).", "pydefect, finite-size charge corrections, 12 runs: 2 to 3 s each on 4 vCPUs (AMD EPYC), summing to 31 s.", "Its runs, timed or not, include those on the perfect crystal, and any on an element, but not those behind its hull of competing phases."]}}